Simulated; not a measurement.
{"formula": "Hf2ZrN2", "space_group": "R-3m", "property": "shifts of the vibrations at Γ with pressure", "method": {"name": "harmonic modes at Γ, from force constants by perturbation theory in r²SCAN, in cells with 2% less and more volume, with the shape and atoms relaxed", "program": "The DFT code, with our own scripts for the modes and their slopes", "known_error": "In our only test on a metal, Sb, the slope was nearly twice the measured one, while in 14 insulators without moments, half of 62 measured slopes, all under 10 cm⁻¹ per GPa, were met within 0.4."}, "notes": ["A Grüneisen parameter is −d ln ν/d ln V, and a slope is that times the frequency over the bulk modulus, both at zero pressure and 0 K.", "In our tests, two codes' Grüneisen parameters differed by up to 0.15 for lines above 170 cm⁻¹, and mostly by up to 0.4 for those from 90 to 150, and none under 90 was compared. For a line near 90 cm⁻¹ that pressure softens fast, they were −5.9 and −4.4.", "In our tests on 20 non-magnetic metals in r²SCAN, 1.5 times the k-points along each axis changed the highest line's Grüneisen parameter by 3% or less in 18, and by 10 and 14% in the other two.", "The k-points can move a metal's low modes far: in our tests a denser mesh raised one by half in one metal, and made a large imaginary one real in another.", "The values leave out spin–orbit coupling."], "caution": "Some of these results are doubtful; see the notes after them.", "structure": {"cell": {"a": 3.23, "c": 23.367}, "sites": [["Hf", "6c", 0, 0, 0.221], ["Zr", "3a", 0, 0, 0], ["N", "6c", 0, 0, 0.3903]], "relaxed_in": "r²SCAN", "starting_structure": "a calculated one, made by putting other elements into a structure from the Materials Project or the Crystallography Open Database and relaxing it with the learned potential PET-OMat"}, "values": {"highest_mode_slope_cm-1_per_GPa": 4.2, "highest_mode_gruneisen_parameter": 1.83, "least_gruneisen_parameter_of_modes_from_50_cm-1": 1.36, "modes": [{"frequency_cm-1": 93, "symmetry": "Eg", "allowed_in": "Raman", "gruneisen_parameter": 1.6, "slope_cm-1_per_GPa": 0.7, "kinetic_energy_and_motion": "Hf 99%"}, {"frequency_cm-1": 137, "symmetry": "Eu", "allowed_in": "infrared", "gruneisen_parameter": 1.9, "slope_cm-1_per_GPa": 1.2, "kinetic_energy_and_motion": "Zr 73%, Hf 23%"}, {"frequency_cm-1": 158, "symmetry": "A1g", "allowed_in": "Raman", "gruneisen_parameter": 2.2, "slope_cm-1_per_GPa": 1.6, "kinetic_energy_and_motion": "Hf 100%"}, {"frequency_cm-1": 223, "symmetry": "A2u", "allowed_in": "infrared", "gruneisen_parameter": 1.36, "slope_cm-1_per_GPa": 1.4, "kinetic_energy_and_motion": "Zr 75%, Hf 23%"}, {"frequency_cm-1": 462, "symmetry": "A1g", "allowed_in": "Raman", "gruneisen_parameter": 1.93, "slope_cm-1_per_GPa": 4.1, "kinetic_energy_and_motion": "N 100%; stretches Hf–N and Zr–N"}, {"frequency_cm-1": 473, "symmetry": "Eu", "allowed_in": "infrared", "gruneisen_parameter": 1.69, "slope_cm-1_per_GPa": 3.7, "kinetic_energy_and_motion": "N 91%; stretches Zr–N and Hf–N"}, {"frequency_cm-1": 484, "symmetry": "Eg", "allowed_in": "Raman", "gruneisen_parameter": 1.67, "slope_cm-1_per_GPa": 3.7, "kinetic_energy_and_motion": "N 99%; stretches Hf–N and Zr–N"}, {"frequency_cm-1": 497, "symmetry": "A2u", "allowed_in": "infrared", "gruneisen_parameter": 1.83, "slope_cm-1_per_GPa": 4.2, "kinetic_energy_and_motion": "N 92%; stretches Zr–N and Hf–N"}], "bulk_modulus_GPa": 217, "percent_change_of_axes_for_1_percent_of_volume": {"a": 0.34, "c": 0.33}}, "ground_state": {"method": "r²SCAN", "program": "dft", "energy_above_hull_meV_per_atom": 0, "magnetic_order": "none"}, "notes_on_the_results": {"notes": ["If it's really a metal, free electrons largely hide the infrared lines.", "A separate calculation of its harmonic spectrum, by frozen waves, found no imaginary mode at its own wavevectors."]}, "run_times": {"this_property": ["r²SCAN relaxation in a fixed cell, 5 runs (5 atoms, 1,350 k-points): from 8 s to 19 s (both of those: 4 steps) on 16 vCPUs, summing to 66 s.", "r²SCAN DFPT Γ-point phonons with their ground state, 3 runs (5 atoms, 1,350 k-points): 5.2 to 9.9 min each on 16 vCPUs, summing to 25 min.", "Together these used 6.9 vCPU-hours."]}}